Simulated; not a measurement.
{"formula": "TlBO2", "space_group": "P4_1", "property": "spontaneous polarisation and its reversal", "method": {"name": "r²SCAN, by the Berry phase along a path from a relaxed non-polar structure, at 0 K", "program": "The DFT code, with our own scripts for that structure, the path, the branch and the barrier", "known_error": "In our tests on 22 ferroelectric phases, the polarisation at 0 K was typically 28% from the one measured at finite temperature and usually too high, by half or more in all five with barriers under 5 meV per atom. At worst it was 6.6 times the measured one in SrBi₂Ta₂O₉ and 3.5 times in Sn₂P₂S₆, or 1.9 and 2.3 times other published values, which we took up only after seeing those misses. No measurement tests the barrier or the field."}, "notes": ["The polarisation is the change from the reference, a non-polar structure halfway to the reversed crystal, on the one branch that the Berry phase follows over 7 points of a path from there to the crystal, which are interpolated and not relaxed. It is the charge that this route carries, and one that moves other atoms, or turns whole molecules, can give another size or the opposite sign.", "The reference was relaxed with its symmetry held, and is given with its own axes, origin and order of sites.", "The reference is the top of the path. Another route could be easier.", "The ideal field comes from the path's steepest slope of the energy against the polarisation, with the whole crystal turning over at once. Real crystals switch at far lower fields, by moving the walls between domains, if they don't break down first.", "Of three far references that were found, DFT was given only the one that a learned potential, PET-OMat, chose after relaxing each itself. No value here is the potential's.", "References were sought only in the crystal's primitive cell. An antipolar order that needs a larger cell wasn't tried, and could lie far lower, even below the crystal.", "The tests that give the known error had no compound of Tl.", "The values leave out spin–orbit coupling.", "The remaining notes are on the crystal's structure and ground state.", "The gap in r²SCAN is typically 20 to 30% too narrow, by our tests.", "With spin–orbit coupling a gap in r²SCAN is usually too narrow, so it needn't be nearer the real one than the gap without."], "caution": "Some of these results are doubtful; see the notes after them.", "structure": {"cell": {"a": 7.423, "c": 9.381}, "sites": [["Tl", "4a", 0.0253, 0.2624, 0], ["Tl", "4a", 0.2664, 0.732, 0.1598], ["B", "4a", 0.1376, 0.5386, 0.7349], ["B", "4a", 0.406, 0.4532, 0.8847], ["O", "4a", 0.0411, 0.4504, 0.2134], ["O", "4a", 0.212, 0.499, 0.8666], ["O", "4a", 0.2545, 0.5736, 0.622], ["O", "4a", 0.4614, 0.5149, 0.025]], "relaxed_in": "r²SCAN", "starting_structure": "a measured one from the Crystallography Open Database"}, "values": {"spontaneous_polarisation_μC_per_cm2": 9.3, "switching_barrier_upper_bound_meV_per_atom": 10.7, "polar_well_depth_upper_bound_meV_per_atom": 10.7, "ideal_switching_field_upper_bound_MV_per_cm": 17.8, "its_components_along_the_axes_μC_per_cm2": {"c": 9.3}, "quanta_between_branches_μC_per_cm2": {"c": 29.1}, "shifts_along_the_polarisation_Å": {"Tl1": 0.05, "Tl2": 0.38, "B1": -0.09, "B2": 0.14, "O1": -0.29, "O2": 0.0, "O3": 0.0, "O4": 0.29}, "reference_band_gap_eV": 3.18, "reference_energy_above_the_crystal_meV_per_atom": 10.7, "reference_structure": {"space_group": "P4_122", "cell": {"a": 7.607, "c": 9.414}, "sites": [["Tl", "4a", 0, 0.2854, 0], ["Tl", "4c", 0.2734, 0.2734, 0.375], ["B", "4b", 0.5, 0.1415, 0], ["B", "4c", 0.5705, 0.5705, 0.375], ["O", "4b", 0.5, 0.5149, 0], ["O", "4b", 0.5, 0.9658, 0], ["O", "8d", 0.2368, 0.4619, 0.8723]]}}, "ground_state": {"method": "r²SCAN", "program": "dft", "energy_above_hull_meV_per_atom": 0, "magnetic_order": "none"}, "notes_on_the_results": {"notes": ["The shifts of the crystal's sites run from the reference to the crystal, and are measured from the mean of the O atoms. The largest shift in any direction is 0.47 Å, of O.", "The path has a gap at every point that was calculated.", "The search went on to far references, which take a large shear, or a shift of over 1.2 Å for some atom or 0.56 Å as a root mean square. Their paths' values are printed only for comparison, since a real crystal may well not switch by so long a route.", "A far one, in space group P4_122, lies 190 meV per atom above the crystal. Its unrelaxed path's barrier is 547 meV per atom, and it carries 34.3 μC/cm²."]}, "run_times": {"this_property": ["r²SCAN relaxation, 5 runs (32 atoms): from 8 s (72 k-points, 2 steps) to 47 s (3×3×3 k-mesh, 15 steps) on 16 vCPUs, summing to 2.2 min.", "r²SCAN single point with band energies, 4 runs (32 atoms, 3×3×3 k-mesh): from 10 s (bands at 10 k-points) to 34 s (bands at 28 k-points) on 16 vCPUs, summing to 71 s.", "r²SCAN single point with Berry-phase polarisation, 7 runs (32 atoms, 48 k-points): 34 to 37 s each on 4 vCPUs (Intel Xeon), summing to 4.1 min.", "r²SCAN single point with Berry-phase polarisation, 11 runs (32 atoms, 4×4×4 k-mesh): 22 to 37 s each on 16 vCPUs (Intel Xeon), summing to 5.2 min.", "The learned potential PET-OMat, screening of polarisation-switching paths (32 atoms, 3 paths): 50 s on 4 vCPUs (Intel Xeon).", "Together these used 2.6 vCPU-hours."]}}